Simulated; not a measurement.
{"formula": "Na3Cr3SnSe8", "space_group": "R-3m", "property": "effective masses", "method": {"name": "r²SCAN without spin–orbit coupling or phonons, as the bare bands' conductivity masses, averaged over each edge's carriers at 300 K", "program": "The DFT code and BoltzTraP2 26.3.1", "known_error": "We have no test on magnets, whose masses depend strongly on the functional."}, "notes": ["A carrier's mass is the harmonic mean over directions.", "The distance to the next band is the least at one k-point, among the states within 0.1 eV of the edge.", "A density-of-states mass is that of one band with both spins which would hold as many carriers.", "The moments are held in their order, which a real crystal may have lost at 300 K. Another order, even of nearly the same energy, can halve or double a heavy mass.", "Coordinates of k are in the reciprocal axes of the conventional cell.", "The remaining notes are on the crystal's structure and ground state.", "The ground state's two gaps alone don't show whether spin–orbit coupling has inverted the bands.", "r²SCAN can choose the wrong magnetic order, or give one to a crystal that really has none."], "caution": "Some of these results are doubtful; see the notes after them.", "structure": {"cell": {"a": 7.535, "c": 20.605}, "sites": [["Na", "9d", 0.5, 0, 0.5], ["Cr", "9e", 0.5, 0, 0], ["Sn", "3a", 0, 0, 0], ["Se", "6c", 0, 0, 0.2664], ["Se", "18h", 0.1591, 0.8409, 0.5967]], "relaxed_in": "r²SCAN", "starting_structure": "a calculated one from the Alexandria database"}, "values": {"electron_mass_mₑ": 0.21, "electron_masses_by_direction_mₑ": {"in the ab plane": 0.15, "along c": 1.3}, "electron_density_of_states_mass_mₑ": 0.17, "effective_density_of_conduction_states_at_300_K_per_cm3": 1.8e+18, "conduction_bottom_at": "Γ", "distance_to_the_next_conduction_band_of_its_spin_eV": 1.77, "distance_to_the_conduction_bottom_of_the_other_spin_eV": 0.9, "hole_mass_mₑ": 1.4, "hole_masses_by_direction_mₑ": {"in the ab plane": 1.0, "along c": 4.4}, "hole_density_of_states_mass_mₑ": 2.5, "effective_density_of_valence_states_at_300_K_per_cm3": 9.8e+19, "valence_top_at": "near k = (0.05, 0, 0.05)", "distance_to_the_next_valence_band_of_its_spin_eV": 0.0, "distance_to_the_valence_top_of_the_other_spin_eV": 0.1}, "ground_state": {"method": "r²SCAN", "program": "dft", "energy_above_hull_meV_per_atom": 2, "magnetic_order": "ferromagnetic", "kind_of_order_is_decided_in_this_method": false}, "notes_on_the_results": {"notes": ["Spin–orbit coupling, which is left out, takes much of r²SCAN's gap, so the real masses may be far from these, and even several times lighter.", "The gap of these bands, 0.27 eV, is well under HSE06's, 0.62, but HSE06 can overstate the gaps of such compounds, so either may be the nearer.", "The real crystal may be a metal, without these band edges.", "The remaining notes are on the crystal's structure and ground state.", "The magnetic order is undecided, since the lowest states are too close to rank with confidence.", "The gap depends on the order: in r²SCAN and on the same k-points, another state, with opposed spins and no net moment, has a gap that is 0.12 eV wider.", "Calculated moments can open a gap as narrow as this crystal's in one that is really a metal, as r²SCAN's do in TaSe₂, though a real gap may also be wider."]}, "run_times": {"this_property": ["r²SCAN single point with band energies, 7 runs (15 atoms, 256 k-points, spin-polarised): from 32 s (bands at 1 k-point) to 1.7 min (bands at 159 k-points) on 16 vCPUs (Intel Xeon), summing to 7.7 min.", "BoltzTraP2, band interpolation and Boltzmann transport (15 atoms, 8 bands, 494 irreducible k-points): 19 s on 4 vCPUs (AMD EPYC).", "Together these used 2.1 vCPU-hours."]}}